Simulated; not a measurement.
{"formula": "C10H8I2N2Pd", "space_group": "C2/c", "property": "band gap", "method": {"name": "HSE06, without phonons or spin–orbit coupling, but for the values that name the coupling", "program": "dft", "known_error": ""}, "notes": ["The change that spin–orbit coupling makes to the gap is from HSE06 made self-consistent with it."], "structure": {"cell": {"a": 16.967, "b": 9.809, "c": 7.356, "beta": 109.38}, "sites": [["N", "8f", 0.0759, 0.0302, 0.3801], ["H", "8f", 0.0545, 0.3121, 0.8583], ["H", "8f", 0.1782, 0.1388, 0.5467], ["H", "8f", 0.1947, 0.2975, 0.1023], ["H", "8f", 0.2607, 0.0668, 0.1934], ["Pd", "4e", 0, 0.1924, 0.25], ["C", "8f", 0.0414, 0.0941, 0.8226], ["C", "8f", 0.0833, 0.2135, 0.9015], ["C", "8f", 0.153, 0.0371, 0.509], ["C", "8f", 0.1623, 0.2052, 0.0378], ["C", "8f", 0.1984, 0.0781, 0.0901], ["I", "8f", 0.1012, 0.3831, 0.4351]], "relaxed_in": "r²SCAN+rVV10", "starting_structure": "a measured one from the Crystallography Open Database"}, "values": {"band_gap_eV": 2.58, "gap_type": "direct", "valence_top_at": "Γ", "conduction_bottom_at": "Γ", "least_direct_gap_eV": 2.58, "band_gap_with_spin_orbit_eV": 2.4, "least_direct_gap_with_spin_orbit_eV": 2.4}, "ground_state": {"method": "r²SCAN+rVV10", "program": "dft", "energy_above_hull_meV_per_atom": 225, "band_gap_eV": 1.79, "band_gap_with_spin_orbit_eV": 1.69, "magnetic_order": "none"}, "run_times": {"this_property": ["HSE06 single point with band energies (46 atoms, 3×3×3 k-mesh, bands at 7 k-points): 43 s on 32 vCPUs (Intel Xeon).", "HSE06 single point (46 atoms, 9 k-points): 15 s on 16 vCPUs (Intel Xeon).", "HSE06+SOC single point (46 atoms, 9 k-points): 89 s on 32 vCPUs (Intel Xeon).", "Together these used 74 vCPU-minutes."]}}